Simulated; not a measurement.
{"formula": "CsBiIn2Br6", "space_group": "R3", "property": "band gap", "method": {"name": "HSE06, without phonons or spin–orbit coupling, but for the values that name the coupling", "program": "dft", "known_error": "In our tests on 56 compounds of Tl, Pb or Bi, HSE06 without spin–orbit coupling missed the measured gap by 0.5 eV on average, and was usually too wide."}, "notes": ["HSE06's band edges were sought on its k-mesh, at points where the ground state's bands lie at or near their edges, and where its own levels pointed to a narrower gap. So a place that symmetry doesn't fix is usually taken from those bands, and is only rough.", "The change that spin–orbit coupling makes to the gap is from HSE06 made self-consistent with it.", "The gap with the coupling is the one to compare with measurement.", "In our tests on 16 gaps under 4 eV, HSE06 with the coupling was 0.2 eV narrower than measured on average, and it can be 1 eV narrower in an ionic crystal.", "Coordinates of k are in the reciprocal axes of the conventional cell."], "values": {"band_gap_eV": 2.26, "gap_type": "indirect", "valence_top_at": "Γ", "conduction_bottom_at": "near k = (0.11, 0.11, 0.83)", "least_direct_gap_eV": 2.31, "least_direct_gap_at": "Γ", "band_gap_with_spin_orbit_eV": 1.35, "least_direct_gap_with_spin_orbit_eV": 1.48}, "structure": {"cell": {"a": 7.888, "c": 22.164}, "sites": [["Cs", "3a", 0, 0, 0], ["Bi", "3a", 0, 0, 0.4806], ["In", "3a", 0, 0, 0.2957], ["In", "3a", 0, 0, 0.8184], ["Br", "9b", -0.0466, 0.2677, 0.5532], ["Br", "9b", 0.005, 0.5826, 0.066]], "relaxed_in": "r²SCAN+rVV10", "starting_structure": "a calculated one from the Alexandria database"}, "ground_state": {"method": "r²SCAN+rVV10", "program": "dft", "energy_above_hull_meV_per_atom": 134, "band_gap_eV": 1.89, "band_gap_with_spin_orbit_eV": 1.03, "magnetic_order": "none"}, "notes_on_the_results": {"notes": ["At their nearest, the two edges' k-points lie 0.30 Å⁻¹ apart."]}, "run_times": {"this_property": ["HSE06 single point with band energies, 2 runs (10 atoms): 34 s (16 k-points, bands at 3 k-points) and 91 s (25 k-points, bands at 4 k-points) on 16 vCPUs (Intel Xeon).", "HSE06+SOC single point with band energies (10 atoms, 16 k-points, bands at 3 k-points): 4.7 min on 16 vCPUs (Intel Xeon).", "Together these used 1.8 vCPU-hours."]}}